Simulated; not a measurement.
{"formula": "HgRh2Se4", "space_group": "Fd-3m", "property": "point defect", "of": {"defect": "Hg on Se's site"}, "method": {"name": "HSE06 supercell at one k-point, with the atoms held where r²SCAN left them after a search in PBEsol, and corrected for its size", "program": "VASP 6.6.1, with our DFT code for the band gap and the permittivities, our DFT code for the step to the valence-band top, and pydefect 0.10.1 for the correction", "known_error": "This sort of defect wasn't checked systematically, but donors' levels deeper than 0.1 eV were 0.3 eV from measured ones on average, and anion vacancies' 0.5 eV. Any check of this hybrid's levels against measurement, here or in the notes, used r²SCAN's step from the supercell's highest filled level to the valence-band top. None was repeated with the hybrid's own step, which is used here. That step is calculated in our DFT code, and is taken to be the same in VASP."}, "notes": ["Charges from +2 to −4 were calculated, in a supercell of 56 atoms whose images lie 10.7 Å apart. There, at one mean-value k-point, away from Γ, VASP relaxed 16 defect structures with PBEsol, and then, with r²SCAN, the best at each charge that the defect held. A relaxation stops, often at its first step in the second functional, once it is predicted to gain under 4 meV more in the first or 8 meV in the second, and that gain is counted. One that runs out of steps may have up to 50 meV left. The size correction (after Kumagai and Oba) uses a static permittivity of 19.0, from our DFT code's perturbation theory with r²SCAN. That functional gives this crystal a direct gap of only 0.50 eV, so the permittivity is a rough one, from a coarse k-mesh that avoids the points of high symmetry.", "This method has missed carriers that trap themselves on low-spin Co in its oxides, so it may miss one on Rh here, and a level near a band edge may in truth be deeper.", "Only the nearest neighbours are listed, so longer bonds may be left out."], "caution": "Some of these results are doubtful; see the notes after them.", "values": {"host_band_gap_eV": 0.95, "stable_charges": [2, 1, 0], "transition_levels": [{"charges": "+2/+1", "above_valence_band_eV": null, "below_conduction_band_eV": null}, {"charges": "+1/0", "above_valence_band_eV": null, "below_conduction_band_eV": null}]}, "structure": {"origin_choice": 2, "cell": {"a": 10.717}, "sites": [["Hg", "8a", 0.125, 0.125, 0.125], ["Rh", "16d", 0.5, 0.5, 0.5], ["Se", "32e", 0.268, 0.268, 0.268]], "relaxed_in": "r²SCAN", "starting_structure": "a calculated one, made by putting other elements into a structure from the Materials Project or the Crystallography Open Database and relaxing it with the learned potential PET-OMat"}, "ground_state": {"method": "r²SCAN", "program": "our DFT code", "energy_above_hull_meV_per_atom": 2, "magnetic_order": "none"}, "notes_on_the_results": {"notes": ["VASP then ran HSE06 on four of the defect's structures and on the perfect cell, with the atoms held. Those are the states that were stable in r²SCAN or might become so, and the hybrid hasn't tested any other charge. The valence-band top is the perfect cell's highest level, moved by HSE06's own step from its k-point to the true top, and the gap of 1.0 eV is HSE06's by our DFT code. These values leave out spin–orbit coupling, which narrows the ground state's gap by 0.09 eV. The step from the perfect cell's highest filled level to the valence-band top is 0.05 eV, by two HSE06 runs in our DFT code on r²SCAN's structures: the perfect supercell at its one k-point, and the crystal's own cell on a k-mesh. Having only one k-point shifts that level, usually downwards through the exact exchange, and counting the step from it cancels that error.", "A carrier is widely spread in the hybrid. In so small a cell its exchange with itself and the size correction then make its level too deep, so that isn't settled.", "As the Fermi level rises through the gap, the defect's charge goes from +2 to +1, then 0. (+2/+1) isn't settled, and came out 0.48 eV above the valence-band top and 0.47 eV below the conduction-band bottom. (+1/0) isn't settled, and came out 0.78 eV above the valence-band top and 0.17 eV below the conduction-band bottom. No negative state was found to be stable in the gap.", "Counting from the valence-band top, the study from r²SCAN's energies, in the same gap, has (+2/+1) at 0.78 eV; (+1/0) not settled.", "At a charge of 0, it has 1 Hg at 2.69 Å and 3 Rh at 2.72 to 2.75 Å, where Se had 3 Rh at 2.50 Å and 1 Hg at 2.65 Å, and lies 0.4 Å off the site. At a charge of +1, with one unpaired electron and 50% of the atoms' spin on three Rh, it has 3 Rh at 2.74 Å and 1 Hg at 2.75 Å, where Se had 3 Rh at 2.50 Å and 1 Hg at 2.65 Å, and lies 0.4 Å off the site. At a charge of +2, it has 3 Rh at 2.74 Å and 1 Hg at 2.80 Å, where Se had 3 Rh at 2.50 Å and 1 Hg at 2.65 Å, and lies 0.5 Å off the site.", "At a charge of 0 a carrier has a wide orbital, which in so small a cell gains up to 0.11 eV too much by exchange with itself, so it may be bound that much less.", "The remaining notes are on the crystal's structure and ground state.", "In r²SCAN, a gap as narrow as this crystal's is often half the real one, or less."]}, "run_times": {"this_property": ["Our DFT code, r²SCAN single point (14 atoms, 3×3×3 k-mesh): 9 s on 4 vCPUs (Intel Xeon).", "Our DFT code, HSE06 single point with band energies (14 atoms, 4×4×4 k-mesh, bands at 2 k-points): 2.0 min on 16 vCPUs (Intel Xeon).", "Our DFT code, HSE06 single point (14 atoms, 4×4×4 k-mesh): 22 s on 16 vCPUs (AMD EPYC).", "Our DFT code, r²SCAN single point with band energies (14 atoms, 4×4×4 k-mesh, bands at 4 k-points): 17 s on 4 vCPUs (Intel Xeon).", "Our DFT code, r²SCAN DFPT permittivity and Born charges with their ground state (14 atoms, 3×3×3 k-mesh): 8.6 min on 4 vCPUs (Intel Xeon).", "Our DFT code, r²SCAN DFPT Γ-point phonons with their ground state (14 atoms, 3×3×3 k-mesh): 14 min on 16 vCPUs (Intel Xeon).", "pydefect, finite-size charge corrections, 17 runs: 2 to 4 s each on 4 vCPUs, summing to 41 s.", "Our DFT code, HSE06 single point of the perfect supercell for the step to the valence-band top (56 atoms, 1 k-point): 50 s on 16 vCPUs (Intel Xeon).", "Our DFT code, HSE06 single point with band edges for the step to the valence-band top (14 atoms, 80 k-points): 1.8 min on 16 vCPUs (Intel Xeon).", "Its runs, timed or not, include those on the perfect crystal, and the semilocal search for the defect's structures."]}}